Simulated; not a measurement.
{"formula": "RhIr3", "space_group": "I4/mmm", "property": "surface energy and work function", "of": {"face": "(1 1 2)", "termination": "RhIr3, with RhIr3 at 2.21 Å beneath it as cut"}, "method": {"name": "r²SCAN on a slab", "program": "dft", "known_error": "In our r²SCAN tests, work functions were 0.2 eV too low on average and up to 0.7 (37 faces of 16 crystals), and five elements' mean surface energies within 21% of measurement; compounds' are untested."}, "notes": ["The surface stress is rough: in our test on one face of a metal, it went from 0.8 to 1.9 N/m with the mesh and the thickness.", "The cut breaks 23.6 Ir–Ir (2.71 Å) and 23.6 Rh–Ir (2.71 Å) bonds per nm², for the two new faces together.", "The slab is bare and stoichiometric. A learned potential (PET-OMat) chose its cut and starting positions, from which r²SCAN relaxed it. A reconstruction may have been missed, and no other thickness was tried.", "The values leave out spin–orbit coupling."], "structure": {"cell": {"a": 3.83, "c": 7.669}, "sites": [["Rh", "2a", 0, 0, 0], ["Ir", "2b", 0, 0, 0.5], ["Ir", "4d", 0, 0.5, 0.25]], "relaxed_in": "r²SCAN", "starting_structure": "a calculated one from the Materials Project", "slab": {"atoms": 28, "thickness_A": 15.5, "surface_cell": {"a": 4.69, "b": 5.42, "gamma": 90.0}}}, "values": {"surface_energy_J_per_m2": 2.48, "work_function_eV": 5.43, "tensile_surface_stress_averaged_over_directions_N_per_m": 4.3, "outer_atoms_move_out_from_slab_middle_A": {"Ir": -0.06, "Rh": -0.03}}, "ground_state": {"method": "r²SCAN", "program": "dft", "energy_above_hull_meV_per_atom": 2, "magnetic_order": "none"}, "run_times": {"this_property": ["The learned potential PET-OMat, first guess at the structure, which DFT may not use (4 atoms): 8 s on 4 vCPUs (AMD EPYC).", "The learned potential PET-OMat, screening and relaxations of candidate slabs, 3 runs (at most 112 atoms): from 17 s (1 face) to 51 s (13 faces) on 16 vCPUs, summing to 1.7 min.", "r²SCAN relaxation in a fixed cell, 4 runs (cell with vacuum): from 29 s (16 atoms, 100 k-points, 4 steps) to 3.2 min (40 atoms, 48 k-points, 6 steps) on 16 vCPUs (Intel Xeon), summing to 5.1 min.", "r²SCAN single point, 4 runs: from 32 s (8 atoms, 1,824 k-points) to 1.9 min (40 atoms, 96 k-points, cell with vacuum) on 16 vCPUs (Intel Xeon), summing to 5.5 min.", "r²SCAN single point, 2 runs: 58 s (4 atoms, 4,275 k-points) and 97 s (16 atoms, 225 k-points, cell with vacuum) on 4 vCPUs (Intel Xeon).", "r²SCAN single point, 2 runs (4 atoms): 18 s (3,825 k-points) and 27 s (3,600 k-points) on 4 vCPUs.", "Together these used 3.5 vCPU-hours.", "These runs were for 4 cuts of its faces together."]}}